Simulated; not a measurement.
{"formula": "Ag2S3", "space_group": "Fdd2", "property": "infrared spectrum", "method": {"name": "r²SCAN+rVV10, from the harmonic vibrations at Γ and the Born charges, with the response to a field in r²SCAN", "program": "dft", "known_error": "In our tests of r²SCAN on 200 measured infrared and Raman lines of 41 crystals, half of the frequencies were within 1.6% and nine in ten within 7%, soft ones worst, but no intensity was compared with a measurement."}, "notes": ["By symmetry, the optical modes are 7A2, seen in Raman spectra alone; and 6A1 + 7B1 + 7B2, seen in both Raman and infrared spectra.", "Only a few kinds of bond are examined in naming a mode's motion, so it may also stretch others.", "The lines are at their harmonic, transverse frequencies, and a negative one is imaginary. Stability away from Γ wasn't calculated. Intensities are areas, averaged over directions and for a mole of the formula as it's written. A relative one has the largest as 100, and is null where symmetry forbids the line. Brackets give the direction of the field that is absorbed. Only the main shares of the kinetic energy are given.", "The remaining notes are on the crystal's structure and ground state.", "r²SCAN+rVV10 puts Cu's and Ag's filled d levels too high, so such a compound's gap is typically 0.6 to 1.1 eV too narrow, and can close."], "caution": "Some of these results are doubtful; see the notes after them.", "values": {"infrared_active_lines": 20, "strongest_line_cm-1": 422, "its_intensity_km_per_mol": 149, "total_intensity_km_per_mol": 415, "highest_polar_longitudinal_frequency_cm-1": 446, "lines": [{"frequency_cm-1": -15, "symmetry": "A2", "relative_intensity": null, "raman_active": true, "kinetic_energy": "Ag 50%, S 50%"}, {"frequency_cm-1": 37, "symmetry": "A2", "relative_intensity": null, "raman_active": true, "kinetic_energy": "Ag 97%"}, {"frequency_cm-1": 45, "symmetry": "A1 (∥ c)", "relative_intensity": 7, "raman_active": true, "kinetic_energy": "Ag 78%, S 22%"}, {"frequency_cm-1": 49, "symmetry": "B2 (∥ b)", "relative_intensity": 0, "raman_active": true, "kinetic_energy": "Ag 81%, S 19%"}, {"frequency_cm-1": 55, "symmetry": "B1 (∥ a)", "relative_intensity": 7, "raman_active": true, "kinetic_energy": "Ag 61%, S 39%"}, {"frequency_cm-1": 79, "symmetry": "B1 (∥ a)", "relative_intensity": 5, "raman_active": true, "kinetic_energy": "Ag 87%"}, {"frequency_cm-1": 80, "symmetry": "A1 (∥ c)", "relative_intensity": 0, "raman_active": true, "kinetic_energy": "Ag 90%"}, {"frequency_cm-1": 81, "symmetry": "B2 (∥ b)", "relative_intensity": 6, "raman_active": true, "kinetic_energy": "Ag 64%, S 36%"}, {"frequency_cm-1": 104, "symmetry": "B2 (∥ b)", "relative_intensity": 22, "raman_active": true, "kinetic_energy": "S 61%, Ag 39%"}, {"frequency_cm-1": 109, "symmetry": "A2", "relative_intensity": null, "raman_active": true, "kinetic_energy": "Ag 88%"}, {"frequency_cm-1": 130, "symmetry": "B1 (∥ a)", "relative_intensity": 2, "raman_active": true, "kinetic_energy": "S 78%, Ag 22%"}, {"frequency_cm-1": 133, "symmetry": "A1 (∥ c)", "relative_intensity": 13, "raman_active": true, "kinetic_energy": "S 52%, Ag 48%"}, {"frequency_cm-1": 145, "symmetry": "A2", "relative_intensity": null, "raman_active": true, "kinetic_energy": "Ag 56%, S 44%"}, {"frequency_cm-1": 153, "symmetry": "B2 (∥ b)", "relative_intensity": 0, "raman_active": true, "kinetic_energy": "S 72%, Ag 28%"}, {"frequency_cm-1": 155, "symmetry": "B1 (∥ a)", "relative_intensity": 26, "raman_active": true, "kinetic_energy": "S 63%, Ag 37%", "motion": "stretches Ag–S"}, {"frequency_cm-1": 160, "symmetry": "B2 (∥ b)", "relative_intensity": 3, "raman_active": true, "kinetic_energy": "S 96%", "motion": "turns S₃ groups"}, {"frequency_cm-1": 161, "symmetry": "B1 (∥ a)", "relative_intensity": 0, "raman_active": true, "kinetic_energy": "S 84%, Ag 16%", "motion": "turns S₃ groups"}, {"frequency_cm-1": 244, "symmetry": "A1 (∥ c)", "relative_intensity": 6, "raman_active": true, "kinetic_energy": "S 94%", "motion": "bends S₃ groups"}, {"frequency_cm-1": 254, "symmetry": "A2", "relative_intensity": null, "raman_active": true, "kinetic_energy": "S 93%", "motion": "bends S₃ groups"}, {"frequency_cm-1": 284, "symmetry": "A1 (∥ c)", "relative_intensity": 0, "raman_active": true, "kinetic_energy": "S 91%", "motion": "turns S₃ groups"}, {"frequency_cm-1": 290, "symmetry": "B1 (∥ a)", "relative_intensity": 42, "raman_active": true, "kinetic_energy": "S 93%", "motion": "stretches Ag–S"}, {"frequency_cm-1": 290, "symmetry": "A2", "relative_intensity": null, "raman_active": true, "kinetic_energy": "S 100%", "motion": "turns S₃ groups"}, {"frequency_cm-1": 301, "symmetry": "B2 (∥ b)", "relative_intensity": 11, "raman_active": true, "kinetic_energy": "S 86%", "motion": "stretches Ag–S"}, {"frequency_cm-1": 416, "symmetry": "B2 (∥ b)", "relative_intensity": 26, "raman_active": true, "kinetic_energy": "S 100%", "motion": "stretches S–S antisymmetrically"}, {"frequency_cm-1": 422, "symmetry": "B1 (∥ a)", "relative_intensity": 100, "raman_active": true, "kinetic_energy": "S 100%", "motion": "stretches S–S antisymmetrically"}, {"frequency_cm-1": 442, "symmetry": "A2", "relative_intensity": null, "raman_active": true, "kinetic_energy": "S 100%", "motion": "stretches S–S symmetrically"}, {"frequency_cm-1": 446, "symmetry": "A1 (∥ c)", "relative_intensity": 3, "raman_active": true, "kinetic_energy": "S 100%", "motion": "stretches S–S symmetrically"}]}, "structure": {"cell": {"a": 12.162, "b": 16.744, "c": 4.385}, "sites": [["Ag", "16b", 0.049, 0.2071, 0], ["S", "8a", 0, 0, 0.3305], ["S", "16b", 0.1077, 0.0624, 0.0461]], "relaxed_in": "r²SCAN+rVV10", "starting_structure": "a calculated one from the Alexandria database"}, "ground_state": {"method": "r²SCAN+rVV10", "program": "dft", "energy_above_hull_meV_per_atom": 113, "magnetic_order": "none"}, "notes_on_the_results": {"notes": ["The Born charges, as means over directions and each element's atoms, are 0.98 for Ag and −0.66 for S. A line's dipole needn't follow from the mean Born charges, since their principal values run from 0.70 to 1.26 for Ag and from −1.79 to 1.46 for S.", "The lowest vibration at Γ, at 15i cm⁻¹, is too near zero to tell whether the crystal would distort."]}, "run_times": {"this_property": ["r²SCAN+rVV10 finite-difference Γ-point phonons with their ground state (10 atoms, 160 k-points): 6.0 min on 4 vCPUs (Intel Xeon Platinum 8375C).", "r²SCAN DFPT permittivity and Born charges with their ground state (10 atoms, 160 k-points, further k-points of its own for the field's response): 3.0 min on 4 vCPUs (Intel Xeon 6975P-C).", "Together these used 36 vCPU-minutes."]}}